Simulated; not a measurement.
{"formula": "BaGe2P2", "space_group": "P4_2mc", "property": "relaxed structure and formation energy", "method": {"name": "r²SCAN", "program": "dft", "known_error": "On compounds other than oxides and halides in our tests, it missed measured formation enthalpies by 0.06 eV per atom and volumes by 1.6% on average. Its competing phases and elements may have used any of our builds. Put on one zero, their energies agreed within 0.13 meV per atom in nine of ten, but about one magnetic run in fifty ended in another state."}, "notes": ["A learned potential took the relaxation's first steps, and DFT finished it. No distortion of lower symmetry was looked for, except any that an order of spins or orbitals brings, so the crystal may be unstable against one.", "The hull is built from a list of measured and predicted phases of these elements, in the same method. Most of those were relaxed by a learned potential and then loosely by DFT, which in a few left the potential's cell as it was.", "A label such as Ba1 counts that element's sites, in the structure's order.", "The formation energy is relative to bcc Ba, diamond Ge and black P (measured enthalpies usually start from red P or else from white P, which lies higher).", "Our list of phases has no other structure of this formula, so none was compared."], "structure": {"cell": {"a": 7.66, "c": 8.54}, "sites": [["Ba", "2a", 0, 0, 0], ["Ba", "2c", 0, 0.5, 0.0287], ["Ge", "4e", 0.1666, 0.5, 0.6174], ["Ge", "4e", 0.3321, 0.5, 0.369], ["P", "8f", 0.2349, 0.2503, 0.7588]], "relaxed_in": "r²SCAN", "before_relaxation": {"source": "a measured one from the Crystallography Open Database", "space_group": "P4_2mc", "cell": {"a": 7.618, "c": 8.5}, "sites": [["Ba", "2a", 0, 0, 0], ["Ba", "2c", 0, 0.5, 0.0276], ["Ge", "4e", 0.1656, 0.5, 0.6141], ["Ge", "4e", 0.3318, 0.5, 0.3655], ["P", "8f", 0.2315, 0.2488, 0.7564]]}}, "values": {"formation_energy_eV_per_atom": -0.63, "energy_above_hull_meV_per_atom": 0, "cohesive_energy_eV_per_atom": 3.94, "band_gap_eV": 0.87, "gap_is_direct": false, "least_direct_gap_eV": 0.96, "density_g_per_cm3": 4.57, "volume_Å3_per_atom": 25.05, "magnetic_order": "none", "dimensions_of_bonding": 3, "is_polar": true, "nearest_neighbours_Å": {"Ge–P": 2.32, "Ba–P": 3.34}, "neighbours": {"Ba1": "8 P (4 at 3.34 and 4 at 3.43 Å) [BaP₈ cube]", "Ba2": "8 P (4 at 3.41 and 4 at 3.49 Å) [BaP₈ cube]", "Ge1": "2 P at 2.32 Å and 2 Ge at 2.47 and 2.55 Å", "Ge2": "2 P at 2.32 Å and 2 Ge at 2.47 and 2.57 Å", "P": "2 Ge at 2.32 Å (101° apart) and 4 Ba at 3.34 to 3.49 Å"}, "shortest_distances_of_other_pairs_Å": {"Ba–Ge": 3.74, "Ba–Ba": 3.84}, "lowest_mixture_of_other_formulas": [{"formula": "Ba3Ge4P6", "space_group": "P2_1/m", "share_of_atoms": 0.867, "formation_energy_eV_per_atom": -0.703, "structure_is_by_analogy": true}, {"formula": "Ge", "share_of_atoms": 0.133}], "energy_above_that_mixture_meV_per_atom": -21}, "measured": ["Measured at an unlisted temperature: a = 7.618 Å and c = 8.500 Å (Zeitschrift für Naturforschung B 36, 415, 1981; COD 7222662). The relaxed volume is 1.6% larger. In the measured cell, the relaxed fractional coordinates put every atom within 0.03 Å of its measured place.", "Measured: density 4.6 g/cm³ (single crystal, measured density).", "Measured: volume 24.66 Å³/atom (diffraction)."], "notes_on_the_results": {"notes": ["Through its 8 P, Ba1 shares faces with 4 Ba, and edges with 4 Ba. Through its 8 P, Ba2 shares faces with 2 Ba, edges with 4 Ba, and corners with 8 Ba. That count leaves out Ge.", "The relaxed crystal is itself among the listed phases, one from the Materials Project, and the Materials Project or the COD lists a sample in its space group.", "No moments survive from a start with parallel spins.", "The band gap is indirect, from Γ to a point near k = (0.3, 0, 0). At their nearest, the two edges' k-points lie 0.25 Å⁻¹ apart. The least direct gap lies at Γ. Here k is in the reciprocal axes of the conventional cell.", "At its size, the gap in r²SCAN is typically 20 to 40% too narrow, by our tests, and can be under half the real one."]}, "run_times": {"relaxation_and_ground_state": ["r²SCAN single point, 2 runs (20 atoms): 21 s (5×5×5 k-mesh) and 27 s (3×3×3 k-mesh, spin-polarised) on 4 vCPUs.", "r²SCAN relaxation (20 atoms, 36 k-points, 5 steps): 37 s on 4 vCPUs (Intel Xeon Platinum 8488C).", "r²SCAN single point with band energies, 2 runs (20 atoms, 48 k-points): 34 s (bands at 16 k-points) and 78 s (bands at 54 k-points) on 4 vCPUs.", "Together these used 13 vCPU-minutes."]}}